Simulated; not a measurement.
{"formula": "Hf5Co4", "space_group": "C2/m", "property": "electric field gradients and quadrupole couplings", "method": {"name": "r²SCAN", "program": "dft", "known_error": "In our tests on 74 crystals, 83 quadrupole couplings of various elements lay typically 10% from the measured ones, and within 25% four times in five, though small ones can be far off."}, "notes": ["The gradients are for atoms at rest. Vzz is the tensor's principal value of largest size. A coupling is the size of eQVzz/h, for the isotope's tabulated quadrupole moment Q (Stone, IAEA, INDC(NDS)-0833, 2021). A site's number counts its element's sites in the structure's order.", "Spin–orbit coupling is left out, which can move the gradients at and beside Hf. In our tests it moved some heavy elements' by next to nothing, and Bi's in Bi₂Se₃ by over half.", "The remaining notes are on the crystal's structure and ground state.", "r²SCAN puts the magnetic metals Cr, Fe and Co too low in energy beside many of their compounds, so one that has been made can seem unstable, most of all where that element is among its competing phases."], "caution": "Some of these results are doubtful; see the notes after them.", "structure": {"cell": {"a": 9.278, "b": 4.095, "c": 8.416, "beta": 111.58}, "sites": [["Hf", "2a", 0, 0, 0], ["Hf", "4i", 0.1126, 0, 0.4004], ["Hf", "4i", 0.2445, 0, 0.8207], ["Co", "4i", 0.3811, 0, 0.3822], ["Co", "4i", 0.4494, 0, 0.1457]], "relaxed_in": "r²SCAN", "starting_structure": "a calculated one from the Alexandria database"}, "values": {"sites": {"Hf1": {"Vzz_1e21_V_per_m2": 36.2, "asymmetry": 0.26, "isotope": "177Hf", "quadrupole_coupling_size_MHz": 2951, "highest_NQR_line_MHz": 628}, "Hf2": {"Vzz_1e21_V_per_m2": -4.31, "asymmetry": 0.81, "isotope": "177Hf", "quadrupole_coupling_size_MHz": 351, "highest_NQR_line_MHz": 70.0}, "Hf3": {"Vzz_1e21_V_per_m2": -11.1, "asymmetry": 0.88, "isotope": "177Hf", "quadrupole_coupling_size_MHz": 904, "highest_NQR_line_MHz": 178}, "Co1": {"Vzz_1e21_V_per_m2": -2.38, "asymmetry": 0.06, "Vzz_axis": "along b", "isotope": "59Co", "quadrupole_coupling_size_MHz": 24.1, "highest_NQR_line_MHz": 5.17}, "Co2": {"Vzz_1e21_V_per_m2": -1.73, "asymmetry": 0.34, "Vzz_axis": "along b", "isotope": "59Co", "quadrupole_coupling_size_MHz": 17.6, "highest_NQR_line_MHz": 3.73}}}, "ground_state": {"method": "r²SCAN", "program": "dft", "energy_above_hull_meV_per_atom": 176, "magnetic_order": "none"}, "notes_on_the_results": {"notes": ["By Löwdin's projections, Co1's d orbitals hold 7.90 electrons, and dxy + dx²−y² − (dxz + dyz)/2 − dz² is −0.03, with z along the axis of Vzz; Co2's d orbitals hold 7.92 electrons, and dxy + dx²−y² − (dxz + dyz)/2 − dz² is −0.01, with z along the axis of Vzz. These counts move charge from anions to cations, so they compare only between sites with like neighbours, and to about 0.03 electron. A positive imbalance makes Vzz more positive, but uneven p orbitals, which aren't counted, often outweigh it.", "At Hf1, Hf2 and Hf3, a coarser mesh of k-points may change the gradient by up to a quarter, or by 0.04 × 10²¹ V/m² where it is small.", "Where the asymmetry is near 1, Vzz's sign and axis say little."]}, "run_times": {"this_property": ["r²SCAN single point with electric field gradients, 2 runs (9 atoms): 91 s (1,512 k-points) and 2.5 min (2,800 k-points) on 16 vCPUs (Intel Xeon).", "r²SCAN single point (9 atoms, 675 k-points): 43 s on 16 vCPUs (Intel Xeon).", "Together these used 76 vCPU-minutes."]}}